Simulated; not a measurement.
{"formula": "Ta6Co16Si7", "space_group": "Fm-3m", "property": "Bader charges", "method": {"name": "r²SCAN, with Bader's analysis of the density", "program": "our DFT code", "known_error": "In our tests on over 100 crystals, our DFT code's and VASP's mean charges of an element differed by 0.01 e in the median, and by about 0.3 e at most, in perchlorates, where our DFT code's match a calculation with all the electrons."}, "notes": ["Sites are numbered by element in the order of the structure's list, and are given only where an element's atoms differ by 0.05 e or more.", "A Bader charge is not an oxidation state: in a salt it's usually smaller, and in an alloy it also counts how the atoms share the space.", "Our own script averages the atoms' charges, and gives any maximum of the density on a bond between two like atoms of a non-metal or metalloid to those atoms.", "Electrons between the atoms, as in an electride, count as an atom's unless the density has a maximum there.", "The values leave out spin–orbit coupling.", "The remaining notes are on the crystal's structure and ground state.", "r²SCAN can give a metal moments that are too large, or that the real one lacks, and can choose the wrong order."], "caution": "The crystal's structure or ground state is in some doubt; see the notes after the results.", "values": {"mean_charges_e": {"Ta": 1.26, "Co": -0.54, "Si": 0.14}, "charges_of_unlike_sites_e": {"Co1": -0.36, "Co2": -0.71, "Si1": 0.47, "Si2": 0.09}, "mean_basin_volumes_Å3": {"Ta": 14.1, "Co": 11.4, "Si": 10.9}}, "structure": {"cell": {"a": 11.122}, "sites": [["Ta", "24e", 0.2968, 0, 0], ["Co", "32f", 0.1183, 0.1183, 0.1183], ["Co", "32f", 0.3295, 0.3295, 0.3295], ["Si", "4a", 0, 0, 0], ["Si", "24d", 0, 0.25, 0.25]], "relaxed_in": "r²SCAN", "starting_structure": "a calculated one from the Materials Project"}, "ground_state": {"method": "r²SCAN", "program": "our DFT code", "energy_above_hull_meV_per_atom": 0, "magnetic_order": "antiferromagnetic", "kind_of_order_is_decided_in_this_method": false}, "notes_on_the_results": {"notes": ["The remaining notes are on the crystal's structure and ground state.", "The magnetic order is undecided, since the lowest states are too close to rank with confidence."]}, "run_times": {"this_property": ["Our DFT code, r²SCAN single point with Bader charges (29 atoms, 7×7×7 k-mesh, spin-polarised): 2.4 min on 16 vCPUs (AMD EPYC)."]}}